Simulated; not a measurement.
{"formula": "Ca3N2", "space_group": "C2/m", "property": "Seebeck coefficient against doping and temperature", "of": {"carriers": "electrons"}, "method": {"name": "Boltzmann equation at a constant relaxation time, on HSE06's bands with spin–orbit coupling, as our own script fitted them to its levels and r²SCAN's", "program": "The DFT code and BoltzTraP2 26.3.1", "known_error": "In our only tests with gaps over 1 eV in r²SCAN, on three oxides and TiCoSb, whose gaps reach 2.2 eV, it fell short of all 14 measured coefficients, typically by a third. Our checks add no k-points between the lines that a note describes, so a value can occasionally be off by several times what they show, above all where many bands cross near an edge, as in a supercell."}, "notes": ["Each mass is that of one parabolic band with as many electrons and the same conductivity or Seebeck coefficient.", "The values without an axis are for grains of all orientations side by side. In so low a symmetry the axes are the conductivity's principal ones, which are found anew at each doping and temperature.", "While one sign of carrier conducts, the coefficient depends on how the relaxation time changes with energy, and not on its length. The second set of values has scattering in proportion to the density of states, which in doped crystals missed measurements by more, nearly always falling short, and sometimes had the wrong sign.", "The highest power factor is sought among the dopings of 10¹⁷ to 10²¹ per cm³ that give the coefficient the carriers' own sign, and leave the Fermi level within 0.5 eV of the gap.", "Doping only moves the Fermi level in the static crystal's bands, which is crude at 10²¹ per cm³. Phonon drag and polarons are left out, and whether the crystal can be so doped or so heated isn't calculated.", "The remaining notes are on the crystal's structure and ground state.", "A real form can lie above another if it is made at high pressure or temperature. DFT can also misrank two forms, as r²SCAN puts rutile above anatase, and hcp Co above bcc.", "The gap in r²SCAN is typically 20 to 30% too narrow, by our tests."], "caution": "The crystal's structure or ground state is in some doubt; see the notes after the results.", "values": {"net_doping_per_cm3": [1e+18, 1e+19, 1e+20, 1e+21], "seebeck_coefficient_microvolt_per_K": {"300 K": [-337, -154, -45, null], "600 K": [-428, -236, -87, null], "900 K": [-486, -291, null, null]}, "seebeck_coefficient_with_scattering_by_density_of_states_microvolt_per_K": {"300 K": [-293, -114, -24, null], "600 K": [-377, -187, -52, null], "900 K": [-430, -236, -78, null]}, "seebeck_coefficient_by_axis_microvolt_per_K": {"best conducting": {"300 K": [-337, -154, -46, null], "600 K": [-430, -238, -89, null], "900 K": [-488, -294, null, null]}, "second": {"300 K": [-336, -154, -45, null], "600 K": [-428, -236, -87, null], "900 K": [-486, -291, -126, null]}, "third": {"300 K": [-336, -153, -43, null], "600 K": [-426, -234, -84, null], "900 K": [-483, -288, null, null]}}, "conductivity_over_relaxation_time_1e18_per_ohm_m_s": {"300 K": [0.093, 0.92, 8.0, null], "600 K": [0.088, 0.87, 7.9, null], "900 K": [0.084, 0.83, 7.6, null]}, "conductivity_over_relaxation_time_by_axis_1e18_per_ohm_m_s": {"best conducting": {"300 K": [0.11, 1.1, 9.5, null], "600 K": [0.1, 1.0, 9.4, null], "900 K": [0.098, 0.98, 9.1, null]}, "second": {"300 K": [0.088, 0.86, 7.5, null], "600 K": [0.083, 0.82, 7.4, null], "900 K": [0.078, 0.77, 7.1, null]}, "third": {"300 K": [0.084, 0.82, 7.0, null], "600 K": [0.079, 0.78, 6.9, null], "900 K": [0.074, 0.73, 6.6, null]}}, "fermi_level_above_the_conduction_band_bottom_eV": {"300 K": [-0.03, 0.04, 0.24, null], "600 K": [-0.13, 0.0, 0.23, null], "900 K": [-0.24, -0.05, 0.21, null]}, "conductivity_mass_in_electron_masses": {"300 K": [0.3, 0.31, 0.35, null], "600 K": [0.32, 0.32, 0.36, null], "900 K": [0.34, 0.34, 0.37, null]}, "seebeck_mass_in_electron_masses": {"300 K": [0.29, 0.29, 0.32, null], "600 K": [0.3, 0.3, 0.33, null], "900 K": [0.31, 0.32, null, null]}, "highest_power_factor_over_relaxation_time_1e10_W_per_m_K2_s": {"300 K": 2.2, "600 K": null, "900 K": null}, "doping_at_that_power_factor_per_cm3": {"300 K": 1e+19, "600 K": null, "900 K": null}, "seebeck_coefficient_at_that_power_factor_microvolt_per_K": {"300 K": -133, "600 K": null, "900 K": null}, "with_a_coefficient_of_at_least_100_microvolt_per_K": {"highest_power_factor_over_relaxation_time_1e10_W_per_m_K2_s": {"900 K": null}, "doping_at_that_power_factor_per_cm3": {"900 K": null}, "seebeck_coefficient_at_that_power_factor_microvolt_per_K": {"900 K": null}}, "gap_of_these_bands_eV": 2.42}, "structure": {"cell": {"a": 14.872, "b": 3.777, "c": 9.299, "beta": 100.51}, "sites": [["Ca", "2a", 0, 0, 0], ["Ca", "4i", 0.0302, 0, 0.6597], ["Ca", "4i", 0.2904, 0, 0.3791], ["Ca", "4i", 0.3278, 0, 0.0346], ["Ca", "4i", 0.3732, 0, 0.7216], ["N", "4i", 0.141, 0, 0.4881], ["N", "4i", 0.1825, 0, 0.1305], ["N", "4i", 0.4692, 0, 0.1885]], "relaxed_in": "r²SCAN", "starting_structure": "a calculated one from the Materials Project"}, "ground_state": {"method": "r²SCAN", "program": "dft", "energy_above_hull_meV_per_atom": 39, "magnetic_order": "none"}, "notes_on_the_results": {"notes": ["The bands are r²SCAN's, corrected by a fit to HSE06's own levels at 36 k-points. Near the edges the fit misses a point that is left out of it by about 6 meV, on average.", "The bands have a gap of 2.42 eV, against a gap of 1.92 eV in r²SCAN with spin–orbit coupling.", "Within 0.3 eV of their bottom, the conduction bands have minima at Γ (one valley).", "The sums count the calculated bands' states within 1.2 eV of the band edges, with BoltzTraP2's limit on the Fermi function's argument (fd._FD_XMAX) set to 60. For the second set, our script finds the mean squared velocity at each energy in bins of 0.005 meV, on up to eight randomly shifted k-meshes.", "BoltzTraP2 interpolated the bands from 1,686 k-points that symmetry leaves distinct, and misses further points near the edges by about 4 meV. The crystal's lattice planes lie up to 9.1 Å apart, so each k-point near a band edge was put on a line of 16 across the zone, at right angles to those planes. As a check, the sums were repeated with lines of half as many, and with a Fourier series that is smoother from one line to the next, each time with other random shifts. That changes the given tables of Seebeck coefficients and conductivities by 4% or less, with a coefficient's size taken as at least 86 μV/K and at most 500. Any that it changes by over 5%, or doesn't give, is null, as is an axis's coefficient wherever its conductivity is. So is any mass or power factor that rests on one, or itself changes by over 10%, or whose best doping isn't settled.", "A Seebeck coefficient is also null where the Fermi level would lie over 0.5 eV beyond the gap, which wasn't calculated.", "The remaining notes are on the crystal's structure and ground state.", "The crystal lies 39 meV per atom above another structure of this formula, one from the Materials Project in space group Ia-3."]}, "run_times": {"this_property": ["r²SCAN+SOC single point with band energies, 6 runs (15 atoms, 36 k-points): from 9 s (bands at 6 k-points) to 38 s (bands at 99 k-points) on 16 vCPUs (AMD EPYC), summing to 1.9 min.", "Gaussian-process model of a hybrid's correction to the bands, 3 runs: 1 to 4 s each on 4 vCPUs (AMD EPYC), summing to 7 s.", "HSE06+SOC single point with band energies, 2 runs (15 atoms, 15 k-points, light settings): 61 s (bands at 12 k-points) and 91 s (bands at 18 k-points) on 16 vCPUs (AMD EPYC).", "r²SCAN+SOC single point with band energies, 13 runs (15 atoms, 36 k-points): from 29 s to 11 min (both of those: bands at 117 k-points) on 16 vCPUs (Intel Xeon), summing to 24 min.", "BoltzTraP2, band interpolation and Boltzmann transport, 3 runs (15 atoms, 16 bands): from 33 s to 43 s (both of those: 1,686 irreducible k-points) on 4 vCPUs (AMD EPYC), summing to 2.0 min.", "BoltzTraP2, band interpolation and search for valleys (15 atoms, 16 bands, 172 irreducible k-points): 6 s on 4 vCPUs (AMD EPYC).", "Together these used 7.7 vCPU-hours."]}}